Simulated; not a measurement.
{"formula": "Mg5In8Sn", "space_group": "I-4", "property": "Bader charges", "method": {"name": "r²SCAN, with Bader's analysis of the density", "program": "our DFT code", "known_error": "In our tests on over 100 crystals, our DFT code's and VASP's mean charges of an element differed by 0.01 e in the median, and by about 0.3 e at most, in perchlorates, where our DFT code's match a calculation with all the electrons."}, "notes": ["Sites are numbered by element in the order of the structure's list, and are given only where an element's atoms differ by 0.05 e or more.", "A Bader charge is not an oxidation state: in a salt it's usually smaller, and in an alloy it also counts how the atoms share the space.", "Our own script averages the atoms' charges, and gives any maximum of the density on a bond between two like atoms of a non-metal or metalloid to those atoms.", "Electrons between the atoms, as in an electride, count as an atom's unless the density has a maximum there.", "The values leave out spin–orbit coupling."], "caution": "The crystal's structure or ground state is in some doubt; see the notes after the results.", "structure": {"cell": {"a": 9.355, "c": 8.109}, "sites": [["Mg", "2a", 0, 0, 0], ["Mg", "8g", 0.1186, 0.1349, 0.6231], ["In", "8g", 0.0515, 0.3353, 0.9173], ["In", "8g", 0.1536, 0.1891, 0.2536], ["Sn", "2c", 0, 0.5, 0.25]], "relaxed_in": "r²SCAN", "starting_structure": "a calculated one from the Alexandria database"}, "values": {"mean_charges_e": {"Mg": 1.41, "In": -0.87, "Sn": -0.05}, "charges_of_unlike_sites_e": {"In1": -0.24, "In2": -1.51}, "mean_basin_volumes_Å3": {"Mg": 8.8, "In": 35.2, "Sn": 29.4}}, "ground_state": {"method": "r²SCAN", "program": "our DFT code", "energy_above_hull_meV_per_atom": 101, "magnetic_order": "none"}, "notes_on_the_results": {"notes": ["The remaining notes are on the crystal's structure and ground state.", "The crystal's relaxation moved far from the starting structure."]}, "run_times": {"this_property": ["Our DFT code, r²SCAN single point with Bader charges (14 atoms, 256 k-points): 23 s on 16 vCPUs (Intel Xeon)."]}}